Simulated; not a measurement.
{"formula": "Co2Al9", "space_group": "P2_1/c", "property": "vacancy", "of": {"defect": "Co vacancy", "charge": 0}, "method": {"name": "r²SCAN supercell, relaxed in a fixed cell", "program": "dft", "known_error": "In 25 pure metals the vacancy's energy was 0.3 eV from the measured one on average and up to 1.1 eV off; no alloy or metallic compound was checked, and of magnetic compounds only two oxides, whose O vacancies were 0.3 and 0.9 eV too high."}, "notes": ["It is in a supercell of 88 atoms that repeats every 11.8 Å.", "In the compound the chemical potential of Co is at most its element's, and wherever it is lower, the vacancy costs less by as much."], "structure": {"cell": {"a": 6.144, "b": 6.234, "c": 8.472, "beta": 95.1}, "sites": [["Co", "4e", 0.2636, 0.1178, 0.8335], ["Al", "2a", 0, 0, 0], ["Al", "4e", 0.0874, 0.7101, 0.2297], ["Al", "4e", 0.2159, 0.1142, 0.5435], ["Al", "4e", 0.3905, 0.6916, 0.4972], ["Al", "4e", 0.4068, 0.0362, 0.2671]], "relaxed_in": "r²SCAN", "starting_structure": "a calculated one from the Materials Project"}, "values": {"formation_energy_with_its_atom_put_in_its_element_eV": 2.52, "the_same_with_no_atom_moved_eV": 2.61, "element_as": "ferromagnetic fcc Co (space group Fm-3m, lower in r²SCAN than its usual form)", "change_of_net_moment_muB": 0.0}, "ground_state": {"method": "r²SCAN", "program": "dft", "energy_above_hull_meV_per_atom": 0, "magnetic_order": "none"}, "notes_on_the_results": {"notes": ["Relaxing moves the nearest atoms: 9 Al by between 0.06 Å inwards and 0.07 Å outwards.", "A learned potential (PET-OMat) gave DFT its first guess, and found no other low minimum by pushing the atoms around this vacancy."]}, "run_times": {"this_property": ["The learned potential PET-OMat, relaxations of a supercell with a vacancy (87 atoms, 1 defect position): 29 s on 16 vCPUs (Intel Xeon).", "r²SCAN relaxation in a fixed cell, 2 runs (16 k-points): 8.4 min (88 atoms, 4 steps) and 12 min (87 atoms, 6 steps) on 16 vCPUs (AMD EPYC).", "r²SCAN single point, 5 runs: from 38 s (22 atoms, 500 k-points) to 29 min (87 atoms, 5×5×5 k-mesh) on 16 vCPUs (AMD EPYC), summing to 38 min.", "r²SCAN single point (22 atoms, 64 k-points): 23 s on 4 vCPUs (Intel Xeon).", "Together these used 16 vCPU-hours.", "Its runs, timed or not, include those on the perfect crystal, but not any shared ones behind its element's energy."]}}